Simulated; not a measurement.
{"material": "amorphous Si₆₆Ca₃₄ oxynitride with 52% N", "nominal_atomic_percent": {"Ca": 14.67, "N": 29.56, "O": 27.29, "Si": 28.48}, "how_its_cells_were_made": "The learned potential PET-MAD-S 1.6 cooled 6 melts of about 102 atoms (starting temperature 3500 to 4200 K) at 77 to 92 K/ps, with its pressure corrected to DFT's, to 45% of their starting temperature, and then to 300 K in a few ps. VASP, in r²SCAN+rVV10 without spin, then relaxed each glass's atoms and volume at 0 K. Springs kept the hot anions from pairing. So fast a quench leaves more disorder than a real glass has, and the composition may really crystallise or unmix.", "cell": "Number 1 of 6. One cell's values scatter about the glass's.", "atoms_in_the_cell": {"Ca": 15, "N": 30, "O": 28, "Si": 29}, "structure": {"method": "A learned potential's quench, last relaxed in r²SCAN+rVV10 by our DFT code.", "cubic_cell_side_angstrom": 10.919, "positions_angstrom": {"Ca": [[2.42, 2.82, 1.52], [1.52, 7.21, 3.36], [2.7, 10.45, 4.82], [8.31, 6.28, 3.49], [8.92, 10.13, 6.86], [10.31, 3.93, 0.42], [5.88, 0.27, 7.04], [5.43, 4.46, 0.79], [7.03, 9.76, 10.15], [0.42, 0.63, 2.96], [8.22, 1.42, 1.17], [5.48, 4.04, 7.09], [2.67, 3.63, 9.2], [0.97, 8.8, 8.13], [5.2, 0.73, 1.84]], "N": [[3.55, 10.48, 6.97], [9.74, 5.57, 6.3], [3.24, 5.1, 7.46], [4.52, 1.86, 8.28], [2.52, 7.5, 1.08], [3.74, 5.67, 10.04], [6.39, 7.74, 3.73], [2.89, 3.7, 5.08], [5.73, 3.55, 4.71], [10.38, 0.57, 7.98], [7.59, 7.7, 6.67], [0.98, 6.82, 10.12], [1.15, 1.04, 0.3], [3.23, 10.56, 9.44], [3.11, 7.88, 8.22], [6.84, 6.3, 1.39], [10.04, 2.45, 2.17], [7.94, 8.6, 1.11], [0.93, 9.54, 10.54], [4.08, 5.89, 4.74], [3.16, 10.29, 1.41], [9.85, 7.57, 8.39], [7.11, 10.19, 5.32], [3.6, 8.42, 3.48], [0.07, 3.57, 4.55], [1.11, 1.27, 5.66], [8.17, 1.91, 4.38], [5.68, 9.12, 8.35], [10.23, 8.42, 5.94], [8.93, 2.48, 9.89]], "O": [[6.22, 3.2, 9.43], [7.25, 0.0, 2.7], [1.4, 5.92, 5.46], [5.24, 8.61, 1.3], [2.25, 1.77, 3.45], [10.5, 6.07, 3.68], [9.4, 6.41, 10.88], [10.7, 3.14, 7.27], [7.75, 0.44, 8.37], [9.35, 10.91, 10.32], [4.13, 2.53, 0.01], [0.84, 9.39, 3.91], [10.35, 4.94, 8.97], [5.47, 6.32, 7.98], [7.25, 7.33, 9.56], [6.08, 0.84, 10.68], [8.33, 4.15, 3.63], [10.78, 7.93, 1.5], [10.07, 10.34, 1.58], [9.56, 10.68, 4.46], [8.12, 4.07, 7.85], [5.12, 8.25, 5.74], [1.66, 4.63, 0.47], [7.67, 4.82, 10.44], [4.01, 4.16, 2.51], [6.55, 2.72, 2.19], [9.26, 8.48, 3.39], [1.87, 1.76, 8.13]], "Si": [[9.13, 1.04, 9.02], [7.75, 6.44, 10.88], [2.33, 10.67, 10.9], [5.2, 1.93, 9.83], [9.42, 8.83, 1.8], [1.61, 2.6, 4.75], [9.55, 2.95, 3.68], [10.87, 5.23, 4.99], [7.8, 3.59, 9.41], [6.59, 7.9, 1.93], [3.21, 0.77, 8.13], [9.35, 7.26, 6.81], [4.28, 4.22, 4.09], [3.96, 9.31, 8.25], [0.49, 1.62, 7.18], [2.37, 6.05, 10.9], [4.68, 7.47, 4.34], [6.69, 8.56, 5.32], [3.64, 8.72, 1.81], [10.28, 9.17, 4.49], [10.34, 6.5, 9.52], [7.93, 0.21, 4.15], [9.73, 4.38, 7.53], [2.85, 5.24, 5.85], [6.46, 7.62, 8.09], [3.81, 6.36, 8.46], [10.83, 10.82, 0.13], [7.0, 3.06, 3.74], [1.03, 8.05, 0.37]]}}, "density": {"method": "The volume that VASP's r²SCAN+rVV10 gave after the learned potential's quench.", "known_error": "It was 4% from the measured density (root mean square) in 45 oxide glasses and dense films.", "g_per_cm3": 2.91}, "thermal_conductivity": {"method": "Calculated by the harmonic theory of Allen and Feldman, in r²SCAN+rVV10 without spin, by our plane-wave PAW DFT code. That relaxed the cell's atoms again at its volume, to 0.003 eV/Å, and found its force constants by perturbation theory, at 500 eV and Γ. They were interpolated to 4×4×4 wavevectors, with the long-ranged forces of the Born charges. A mode's diffusivity sums its couplings to the others by the heat flux, and we gave that sum's delta function a Gaussian's standard deviation of 1.4 meV, which is four spacings of the lower half of the modes. The modes have Bose–Einstein statistics, and the structure is frozen at every temperature. Anharmonicity, the long free paths of sound waves, any electrons' heat and a film's interfaces are left out.", "known_error": "It usually reads low, and it failed its check on films. For about 55 bulk oxide glasses at room temperature, it gave a median 0.8 of the measured value, and 0.65 to 1.1 for eight in ten. About a quarter of those were measured as diffusivities, which we multiplied by our own heat capacities. For 19 oxide and nitride films the median was 0.8 too, but that range was 0.5 to 1.6, and it predicted the changes between one laboratory's films no better than assuming none. In–Zn and In–Ga–Zn oxides read 0.45 to 0.75, and no oxide of Hf or Zr could be checked. Other temperatures are nearly unchecked, and the cold values can be much lower still, as Si₃N₄'s was at 100 K.", "at_300_k_w_per_m_k": 1.02, "along_x_y_and_z_at_300_k_w_per_m_k": [1.16, 0.977, 0.935], "by_temperature_w_per_m_k": {"100 K": 0.472, "150 K": 0.687, "200 K": 0.837, "250 K": 0.944, "300 K": 1.02, "400 K": 1.13, "500 K": 1.19, "600 K": 1.23}}, "dielectric_response": {"method": "Perturbation theory in r²SCAN+rVV10 by our DFT code, on a shifted 2×2×2 mesh, with the ions' part from the harmonic modes at Γ. One soft mode can dominate that part in a cell.", "known_error": "These weren't themselves checked against measurements. In 356 oxide cells both constants were a median 2% above those of a method in VASP, whose static constant erred by about 25% against measured oxides. That one was 1.6 to 1.8 times too high for five of nine films with much La or Zr, and only 0.4 to 0.6 of the four highest measured constants, those of Nb₂O₅, SrTa₂O₆, LaLuO₃ and a bismuth borate.", "electronic_dielectric_constant": 3.41, "static_dielectric_constant": 11.4, "mean_born_charges_e": {"Ca": 2.4, "N": -2.32, "O": -2.0, "Si": 3.1}}, "run_times": ["r²SCAN+rVV10 relaxation, perturbation theory with a field and Allen–Feldman sums in our DFT code (102 atoms): 436 s on 16 vCPUs (AMD EPYC)."]}